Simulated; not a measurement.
{"property": "capture of carriers at a defect's level", "host": "zinc-blende InP", "formula": "InP", "space_group": "F-43m", "defect": "Bi on a site of In", "symbol": "Bi_In", "level": "(+2/+1)", "series": ["Capture at the levels of Bi_In in zinc-blende InP", "Capture at the (+2/+1) level of Bi_In in zinc-blende InP, alone and with a neighbouring defect", "Capture at the (+2/+1) level of defects on a site of In in zinc-blende InP", "Capture at the (+2/+1) level of Bi on a cation's site, in several hosts"], "method": "Every value is calculated by DFT, and not measured, in our plane-wave PAW DFT code. Each is under its method's name: the screened hybrid HSE06; DD-r²SCAN, which is r²SCAN with a share of 1/ε∞ = 0.103 of unscreened exact exchange; the middle-range hybrid HISS; or plain r²SCAN, whose gap is too narrow. The cell has 216 sites, on r²SCAN's lattice, with one mean-value k-point and smooth cutoffs centred on 300 eV (HSE06 and HISS) and 360 eV (DD-r²SCAN and r²SCAN). Each charge's start came from a search of many sites, shapes and spins in r²SCAN and HSE06. HSE06 relaxed those starts. To find two states that a downhill path joins, one charge's structure is then given the other charge and relaxed. Each method relaxed both states at those spins, and followed each along the line through the minima, with closed shells kept unpolarised. Lower electronic states were searched for at both minima's structures, and not at the other points. The points take a looser SCF tolerance than the default, which moved a test's energy by under 0.2 meV. Where the carrier leaves its orbital on the defect, the difference of the two curves is extended as a straight line. Levels have Kumagai and Oba's correction (Phys. Rev. B 89, 195205), and count from that method's own band edges. The ions beyond the cell are added, as a second vibration that a point charge displaces, to the relaxation energies, Huang–Rhys factors, light, barriers and cross-sections. Cross-sections follow Alkauskas, Yan and Van de Walle (Phys. Rev. B 90, 075202), on each method's anharmonic curves. All take HSE06's electron–phonon coupling with the bands within 26 meV of the edge, uncorrected for the cell's charge, and a point charge's Sommerfeld factor at HSE06's harmonic mean mass. That analysis is by our own code. There is no spin–orbit coupling, dispersion term, vibrational entropy or narrowing of the gap by vibrations.", "lab_check": {"result": "This kind missed most of the marks that were set before it was compared with measurements. Only its levels passed. The figures are HSE06's, mostly for Si, Ge and GaN, and no gate oxide or silicon nitride was checked.", "levels": "Passed in HSE06 and DD-r²SCAN, and missed in the other two. 55 of 57 were found, and missed by 0.13 eV on average (10% of the gap), and by up to 0.67. DD-r²SCAN's missed by 0.13, HISS's by 0.18 and r²SCAN's by 0.28. Differences within a host missed by 0.14 eV, which is 90% of their mean size, though those over 0.2 eV had the right sign in 93% of pairs. The only three in oxides (Ga₂O₃ and ZnO) were all about 0.4 eV too shallow (34 to 71% of their depth). HSE06's gaps of GaN and AlN are 8% too narrow, and the other hybrids' 5 to 16% too wide. Oxides' gaps may be further off.", "relaxation_energies": "Missed. 20 were too large by 0.17 eV on average (53% of the measured mean), as an offset and not a factor, and the other hybrids' were larger still. In GaN about 0.07 eV of that comes from how the measured ones are defined. Changes within a host were good to 28%, and those over 0.1 eV had the right sign in 96% of pairs. Ten phonon energies were 37% too low, largely as they leave out the ions beyond the cell.", "light": "Missed. All 16 energies were too low, by 0.45 eV on average (17%; DD-r²SCAN's missed by 12% and HISS's by 11%) and by up to 1.3 in ZnO, though changes over 0.2 eV within a host all had the right sign. Ten widths in GaN were within 11% on average, but their order was unreliable.", "cross_sections": "Missed badly. 30 of 44 got a value. The 16 that release under three times their relaxation energy were off by a median factor of 10, and by up to 10⁵. The other 14 were off by a median factor of about 6,000, and by up to 10¹⁰ or more, nearly all too low, as were all 7 at attractive centres.", "barriers": "Missed. The cross-sections' own had a value for only 11, which missed by 0.02 eV on average, or as much as their size. Of the 16 classical barriers on the curves, 8 were under 0.1 eV, and the rest were 0.12 to 2.3 eV. So a high barrier or a small cross-section here doesn't show that the real capture is slow."}, "known_error": "A random sample, of 69 levels of 25 defects, was repeated in HSE06 in a cell about twice as large, at one k-point. In gaps over 2 eV the levels moved by 0.3% of the gap on average, the relaxation energies by 1.5% of their mean and the barriers by 5% of theirs. In narrower gaps those were 1.3%, 7% and 27%, the last mostly in a few cases. Cross-sections typically moved under twofold, but at worst by over 10⁵ (in Ge). By the later, fuller set of those repeats, about one in nine distances between the minima, and one in seven Huang–Rhys factors, moved by 10% or more. Searching 26 crossings in all coordinates changed their barriers by about 20% of their mean, and lowered 5 by over 0.1 eV. In a small cell, VASP's HSE06 repeated 172 sums of the two relaxation energies to 0.3% of their mean in the wider gaps, and to 0.5% in the narrower. In one more it ended in another electronic state, and was 55% higher. A barrier that rests on an extended curve is rough. Searching 47 defects again, with three times the random moves, found a state that was over 0.1 eV lower at 5 of their 154 stable charges (3%), all in oxides.", "definitions": "Q is the mass-weighted distance along the straight line from the higher charge's minimum (x = 0) to the lower's (x = 1). A charge's relaxation energy is its energy at the other's structure above its own minimum. Its phonon energy is from the cell's curvature along Q about that minimum, and its Huang–Rhys factor counts the phonons in its relaxation. A barrier on the curves is the least classical energy at which the two states meet, with the carrier at its band's edge. Tunnelling or a crossing off the line can make a real activation energy far lower, and a repulsive centre's field adds to it. Marcus's is (released − λ)²/4λ, for the mean relaxation energy λ, where the two are within twofold. A capture is inverted if it releases more than the final charge's relaxation energy. Light's energies are vertical ones, between the level and that band's edge. They're given where they lie in the gap and both charges keep the carrier on the defect, and don't show that it glows. A width is at half height, for a Gaussian. It takes one vibration along the line for all those in the cell, and so is narrower than they would give wherever soft and stiff ones both take part. A cross-section is for direct capture by many phonons alone, into one final structure, and is the coefficient over √(3kT/m), with the density-of-states mass. It leaves out capture through excited or hydrogen-like states, other vibrations, Auger capture and light, so a real one can be far larger. The carrier is taken to be in its band, though many oxides trap holes by themselves. A host's atom between the sites, with an empty site beside it, has sometimes just swung aside by about 1 Å, with its bonds whole. A small v is a vacancy.", "notes_with_values_in_HSE06_unless_they_name_another_method": ["Some of these results are doubtful; see the notes after them."], "band_gap_eV": {"HSE06": 1.35, "DD-r²SCAN": 1.48, "HISS": 1.73, "r²SCAN": 1.03}, "level_above_valence_band_eV": {"HSE06": 0.29, "DD-r²SCAN": 0.25, "HISS": 0.46, "r²SCAN": 0.02}, "distance_between_the_minima_u½Å": {"HSE06": 1.6, "DD-r²SCAN": 1.58, "HISS": 1.66, "r²SCAN": 1.5}, "longest_move_of_an_atom_Å": {"HSE06": 0.08, "DD-r²SCAN": 0.08, "HISS": 0.09, "r²SCAN": 0.07}, "part_of_each_relaxation_energy_from_ions_beyond_the_cell_eV": 0.03, "states": [{"charge": 2, "net_spin_μB": 0, "structure_in_HSE06": "One Bi lies on a 4-fold site of In, with 4 P at 2.62 Å.", "relaxation_energy_eV": {"HSE06": 0.19, "DD-r²SCAN": 0.19, "HISS": 0.22, "r²SCAN": 0.16}, "phonon_energy_meV": {"HSE06": 24, "DD-r²SCAN": 23, "HISS": 25, "r²SCAN": 22}, "Huang_Rhys_factor": {"HSE06": 7.6, "DD-r²SCAN": 7.4, "HISS": 8.4, "r²SCAN": 6.5}}, {"charge": 1, "net_spin_μB": 1, "structure_in_HSE06": "One Bi lies on a 4-fold site of In, with 4 P at 2.69 to 2.70 Å.", "relaxation_energy_eV": {"HSE06": 0.21, "DD-r²SCAN": 0.21, "HISS": 0.25, "r²SCAN": 0.18}, "phonon_energy_meV": {"HSE06": 24, "DD-r²SCAN": 24, "HISS": 25, "r²SCAN": 23}, "Huang_Rhys_factor": {"HSE06": 8.3, "DD-r²SCAN": 8.1, "HISS": 9.3, "r²SCAN": 7.1}}], "electron_capture": {"reaction": "Bi_In(+2) + e⁻ → Bi_In(+1)", "centre": "attractive", "energy_released_eV": {"HSE06": 1.06, "DD-r²SCAN": 1.23, "HISS": 1.27, "r²SCAN": 1.01}, "barrier_rests_on_an_extended_curve_in": "HSE06, DD-r²SCAN, HISS and r²SCAN", "barrier_on_the_curves_eV": {"HSE06": 0.74, "DD-r²SCAN": 1.06, "HISS": 0.96, "r²SCAN": 0.79}, "Marcus's_barrier_eV": {"HSE06": 0.91, "DD-r²SCAN": 1.35, "HISS": 1.13, "r²SCAN": 1.05}, "emitted_light_eV": {"HSE06": 0.84, "DD-r²SCAN": 1.02, "HISS": 1.02, "r²SCAN": 0.83}, "its_width_at_0_K_eV": {"HSE06": 0.18, "DD-r²SCAN": 0.18, "HISS": 0.2, "r²SCAN": 0.17}, "absorbed_light_that_frees_the_carrier_eV": {"HSE06": 1.25, "DD-r²SCAN": 1.41, "HISS": 1.49}, "doubts_on_the_cross_section": "In HSE06 the capture releases over three times its relaxation energy, where one vibration gives far too little, and other routes usually take over. An attractive centre often captures much faster through its hydrogen-like states.", "direct_multiphonon_cross_section_at_300_K_cm²": {"HSE06": 2.9e-21, "DD-r²SCAN": 2.8e-24, "HISS": 2.9e-23, "r²SCAN": 8.9e-22}, "its_range_among_the_hybrids_in_decades": 3.0, "in_HSE06": {"coupling_eV_per_u½Å": 0.044, "coupling_taken_at": "Bi_In(+1)", "Sommerfeld_factor_at_300_K": 7.3, "coefficient_at_300_K_cm³_per_s": 1.2e-13, "cross_section_cm²": {"150 K": 1.4e-23, "450 K": 1.2e-19}, "its_activation_energy_near_300_K_eV": 0.24}}, "hole_capture": {"reaction": "Bi_In(+1) + h⁺ → Bi_In(+2)", "centre": "repulsive", "energy_released_eV": {"HSE06": 0.29, "DD-r²SCAN": 0.25, "HISS": 0.46, "r²SCAN": 0.02}, "barrier_on_the_curves_eV": {"HSE06": 0.02, "DD-r²SCAN": 0.01, "HISS": 0.08, "r²SCAN": 0.03}, "Marcus's_barrier_eV": {"HSE06": 0.01, "DD-r²SCAN": 0.0, "HISS": 0.05, "r²SCAN": 0.03}, "emitted_light_eV": {"HSE06": 0.1, "DD-r²SCAN": 0.07, "HISS": 0.24}, "its_width_at_0_K_eV": {"HISS": 0.18}, "absorbed_light_that_frees_the_carrier_eV": {"HSE06": 0.51, "DD-r²SCAN": 0.46, "HISS": 0.71, "r²SCAN": 0.2}, "doubts_on_the_cross_section": "The coupling along the line is very weak, as it is where symmetry forbids it, so other vibrations, or a band just past the edge, may carry the capture.", "direct_multiphonon_cross_section_at_300_K_cm²": {"HSE06": 3.6e-19, "DD-r²SCAN": 4.3e-19, "HISS": 7.6e-20, "r²SCAN": 4.2e-20}, "its_range_among_the_hybrids_in_decades": 0.8, "in_HSE06": {"coupling_eV_per_u½Å": 0.0003, "coupling_taken_at": "Bi_In(+2)", "Sommerfeld_factor_at_300_K": 0.081, "coefficient_at_300_K_cm³_per_s": 5.1e-12, "cross_section_cm²": {"150 K": 1.7e-19, "450 K": 4.7e-19}, "its_activation_energy_near_300_K_eV": 0.02}}, "agreement_between_methods": {"the_level_lies": {"in the gap's lower half": "HSE06, DD-r²SCAN, HISS and r²SCAN"}, "the_lower_barrier_on_the_curves_is": {"the hole's": "HSE06, DD-r²SCAN, HISS and r²SCAN"}, "the_electron's_capture_is": {"inverted": "HSE06, DD-r²SCAN, HISS and r²SCAN"}, "the_hole's_capture_is": {"inverted": "HSE06, DD-r²SCAN and HISS", "not inverted": "r²SCAN"}, "range_of_λ_among_the_hybrids_as_percent_of_its_mean": 18}, "atoms_in_HSE06": {"orbital_that_takes_the_carrier": "By Löwdin's projections at x = 0.5 and one k-point, which can make like atoms differ, it has 16% on P3 (mostly p), 16% on P2 (mostly p), 15% on P1 (mostly p), 15% on P4 (mostly p) and 14% on Bi1 (mostly s), and 5% on the half of the atoms that is furthest from the defect.", "bonds_and_near_distances_that_change_most_Å_from_+2_to_+1": ["P3–Bi1 2.617 → 2.696", "P2–Bi1 2.617 → 2.696", "P1–Bi1 2.617 → 2.695", "P4–Bi1 2.619 → 2.693", "In1–P3 2.621 → 2.577", "In2–P2 2.622 → 2.578"], "columns": "atom | place at x = 0, in Å from the defect's middle | move to x = 1, in Å | moments at x = 0 and 1, in μB | Bader charges likewise", "nearest_atoms": ["Bi1 | 0.00 0.00 0.00 | 0.00 0.00 0.00 | 0.00 0.04 | 0.79 0.85", "P1 | -1.50 -1.51 1.51 | -0.05 -0.04 0.04 | 0.00 0.17 | -0.81 -0.89", "P2 | 1.51 -1.51 -1.50 | 0.04 -0.04 -0.05 | 0.00 0.17 | -0.81 -0.89", "P3 | 1.51 1.50 1.51 | 0.04 0.05 0.04 | 0.00 0.17 | -0.81 -0.89", "P4 | -1.51 1.51 -1.51 | -0.04 0.04 -0.04 | 0.00 0.17 | -0.81 -0.89", "In1 | -0.05 2.99 3.00 | 0.03 0.00 0.00 | 0.00 0.01 | 0.98 0.98", "In2 | -0.05 -3.00 -2.99 | 0.03 0.00 0.00 | 0.00 0.01 | 0.98 0.98"]}, "curves_in_HSE06": {"columns": "x | Q in u½Å | the cell's energy in eV above its own minimum, of Bi_In(+2) | of Bi_In(+1). Brackets mark a point that the curve leaves out, as one charge's electrons are changing their state there or before it, and a dash one that wasn't obtained.", "points": ["-3.56 | -5.68 | 2.627 | –", "-2.69 | -4.29 | 1.422 | (2.628)", "-1.82 | -2.90 | 0.618 | 1.528", "-0.91 | -1.46 | 0.149 | 0.689", "0.00 | 0.00 | 0.000 | 0.184", "0.25 | 0.40 | 0.010 | 0.103", "0.50 | 0.80 | 0.042 | 0.045", "0.75 | 1.20 | 0.093 | 0.011", "1.00 | 1.60 | 0.163 | 0.000", "1.88 | 3.00 | 0.558 | 0.135", "2.86 | 4.56 | 1.248 | 0.591", "3.89 | 6.20 | (2.151) | 1.391", "4.98 | 7.95 | – | 2.591"]}, "host_crystal": {"primitive_cell_Å": ["2.9534 -2.9534 0.0000", "-2.9534 0.0000 -2.9533", "2.9534 2.9534 0.0000"], "supercell_matrix": [[-3, -6, -3], [-3, 0, 3], [-3, 0, -3]], "nearest_image_Å": 17.7, "means_over_directions_in_r²SCAN": {"optical_permittivity": 9.74, "static_permittivity": 12.7, "mean_longitudinal_optical_phonon_meV": 42}, "masses_of_one_band_and_valley_in_HSE06": {"electron": {"density_of_states": 0.081, "harmonic_mean": 0.081}, "hole": {"density_of_states": 0.68, "harmonic_mean": 0.17}}}, "notes_on_the_results": {"notes_with_values_in_HSE06_unless_they_name_another_method": ["In this host bonds that should be equal can come out slightly unequal. "]}, "run_times": ["HSE06 relaxation and search for lower electronic states in our DFT code, 3 runs (216 atoms): 27 to 28 s each on one H100.", "HSE06 in our DFT code: both charges' relaxations, the points of both curves, and the searches for lower electronic states (216 atoms): 286 s on one H100.", "HSE06 relaxation of the perfect supercell, and band edges in the primitive cell, in our DFT code (216 atoms): 16 s on one H200.", "HSE06 electron–phonon couplings with the band edges in our DFT code (216 atoms): 206 s on one H100.", "DD-r²SCAN in our DFT code: both charges' relaxations, the points of both curves, and the searches for lower electronic states (216 atoms): 358 s on one H100.", "DD-r²SCAN relaxation of the perfect supercell, and band edges in the primitive cell, in our DFT code (216 atoms): 21 s on one H200.", "HISS in our DFT code: both charges' relaxations, the points of both curves, and the searches for lower electronic states (216 atoms): 305 s on one H100.", "HISS relaxation of the perfect supercell, and band edges in the primitive cell, in our DFT code (216 atoms): 27 s on one H200.", "r²SCAN in our DFT code: both charges' relaxations, the points of both curves, and the searches for lower electronic states (216 atoms): 1,822 s on 32 vCPUs (Intel Xeon 6975P-C).", "r²SCAN relaxation of the perfect supercell, and band edges in the primitive cell, in our DFT code (216 atoms): 27 s on 32 vCPUs (AMD EPYC)."]}